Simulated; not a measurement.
{"formula": "SrAgAu", "space_group": "C2/m", "property": "relaxed structure and formation energy", "method": {"name": "r²SCAN", "program": "dft", "known_error": "On alloys and other crystals with few anions or none in our tests, it missed measured formation enthalpies by 0.05 eV per atom and volumes by 1.5% on average. Its competing phases and elements may have used any of our builds. Put on one zero, their energies agreed within 0.13 meV per atom in nine of ten, but about one magnetic run in fifty ended in another state."}, "notes": ["A learned potential took the relaxation's first steps, and DFT finished it. No distortion of lower symmetry was looked for, except any that an order of spins or orbitals brings, so the crystal may be unstable against one.", "The values with spin–orbit coupling rest on a further run, with no atom moved. All the others leave it out.", "The hull is built from a list of measured and predicted phases of these elements, in the same method. Most of those were relaxed by a learned potential and then loosely by DFT, which in a few left the potential's cell as it was.", "In our tests the cohesive energies of 22 transition metals missed by 0.4 eV per atom on average, and a compound carries its elements' errors in proportion.", "The states at the Fermi level are averaged over about 0.1 eV.", "The formation energy is relative to fcc Sr (ferromagnetic in r²SCAN, unlike the real metal; the moments lower that metal by about 8 meV per Sr atom), fcc Ag and fcc Au."], "structure": {"cell": {"a": 11.098, "b": 4.771, "c": 7.602, "beta": 131.9}, "sites": [["Sr", "4i", 0.0423, 0, 0.2954], ["Ag", "4i", 0.3395, 0, 0.8992], ["Au", "4i", 0.3339, 0, 0.2922]], "relaxed_in": "r²SCAN", "before_relaxation": {"source": "a calculated one from the Open Quantum Materials Database", "space_group": "C2/m", "cell": {"a": 11.194, "b": 4.772, "c": 7.622, "beta": 131.29}, "sites": [["Sr", "4i", 0.0413, 0, 0.2939], ["Ag", "4i", 0.3396, 0, 0.8963], ["Au", "4i", 0.3357, 0, 0.2974]]}}, "values": {"formation_energy_eV_per_atom": -0.567, "energy_above_hull_meV_per_atom": 9, "cohesive_energy_eV_per_atom": 3.26, "band_gap_eV": 0.0, "states_at_fermi_level_per_eV_per_atom": 0.3, "unenhanced_sommerfeld_coefficient_mJ_per_K2_per_mol_of_atoms": 0.72, "density_g_per_cm3": 8.7, "volume_Å3_per_atom": 24.96, "magnetic_order": "none", "formation_energy_with_spin_orbit_eV_per_atom": -0.563, "band_gap_with_spin_orbit_eV": 0.0, "states_at_fermi_level_with_spin_orbit_per_eV_per_atom": 0.32, "dimensions_of_bonding": 3, "is_polar": false, "nearest_neighbours_Å": {"Ag–Ag": 2.78, "Ag–Au": 2.79, "Sr–Au": 3.25}, "neighbours": {"Sr": "6 Au at 3.25 to 3.53 Å, 6 Ag at 3.28 to 3.49 Å and 2 Sr at 3.80 and 3.93 Å", "Ag": "1 Ag at 2.78 Å, 3 Au (2 at 2.79 and 1 at 3.03 Å) and 6 Sr at 3.28 to 3.49 Å", "Au": "3 Ag (2 at 2.79 and 1 at 3.03 Å), 1 Au at 2.83 Å and 6 Sr at 3.25 to 3.53 Å"}, "lowest_mixture_of_other_formulas": [{"formula": "Sr4Ag3Au5", "space_group": "Pm", "share_of_atoms": 0.5, "formation_energy_eV_per_atom": -0.631, "structure_is_by_analogy": true}, {"formula": "SrAg5", "space_group": "P6/mmm", "share_of_atoms": 0.25, "formation_energy_eV_per_atom": -0.181, "structure_is_from": "the Materials Project"}, {"formula": "SrAu", "space_group": "P2_1/m", "share_of_atoms": 0.25, "formation_energy_eV_per_atom": -0.822, "structure_is_from": "the Materials Project"}], "energy_above_that_mixture_meV_per_atom": -1}, "notes_on_the_results": {"notes": ["The crystal lies 9 meV per atom above another structure of this formula, one built by analogy with a form of SrAuIn, in space group Pnma. That structure has a formation energy of −0.576 eV per atom and 25.0 Å³ per atom, and is listed with 12 atoms in its primitive cell. On its own mesh of k-points, that structure's gap is zero in r²SCAN.", "The relaxed crystal is itself among the listed phases, one from OQMD.", "No lower state came from starting with parallel spins."]}, "run_times": {"relaxation_and_ground_state": ["The learned potential PET-MAD, first guess at the structure, which DFT may not use (6 atoms): 13 s on 4 vCPUs (AMD EPYC).", "r²SCAN single point, 5 runs (6 atoms): from 9 s (60 k-points, spin-polarised) to 30 s (240 k-points, spin-polarised, light settings) on 4 vCPUs (Intel Xeon), summing to 1.9 min.", "r²SCAN relaxation (6 atoms, 288 k-points, 5 steps): 18 s on 16 vCPUs (Intel Xeon).", "r²SCAN single point with band energies (6 atoms, 320 k-points, bands at 404 k-points): 9 s on 16 vCPUs (Intel Xeon).", "r²SCAN single point with density of states (6 atoms, 144 k-points, 1,152-point k-mesh for the density of states): 12 s on 16 vCPUs (Intel Xeon).", "r²SCAN+SOC single point with density of states (6 atoms, 144 k-points, 1,152-point k-mesh for the density of states): 55 s on 16 vCPUs (Intel Xeon).", "Together these used 33 vCPU-minutes."]}}